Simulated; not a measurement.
{"formula": "PtGa5", "space_group": "I4/mcm", "property": "electric field gradients and quadrupole couplings", "method": {"name": "r²SCAN", "program": "dft", "known_error": "These runs use's own PAW data, which differ from the ground state's."}, "notes": ["The gradients are for atoms at rest. Vzz is the tensor's principal value of largest size. A coupling is the size of eQVzz/h, for the isotope's tabulated quadrupole moment Q (Stone, IAEA, INDC(NDS)-0833, 2021). A site's number counts its element's sites in the structure's order.", "Spin–orbit coupling is left out, which can move the gradients at and beside Pt. In our tests it moved some heavy elements' by next to nothing, and Bi's in Bi₂Se₃ by over half.", "We haven't compared a gradient at Pt with measurement, so the known error doesn't cover it."], "caution": "Some of these results are doubtful; see the notes after them.", "structure": {"cell": {"a": 6.452, "c": 9.875}, "sites": [["Pt", "4a", 0, 0, 0.25], ["Ga", "4c", 0, 0, 0], ["Ga", "16l", 0.1434, 0.6434, 0.14]], "relaxed_in": "r²SCAN", "starting_structure": "a calculated one from the Alexandria database"}, "values": {"sites": {"Pt": {"Vzz_1e21_V_per_m2": 3.2, "asymmetry": 0.0, "Vzz_axis": "along c (towards a neighbouring Ga)"}, "Ga1": {"Vzz_1e21_V_per_m2": -14.6, "asymmetry": 0.0, "isotope": "69Ga", "quadrupole_coupling_size_MHz": 60.3, "highest_NQR_line_MHz": 30.1}, "Ga2": {"Vzz_1e21_V_per_m2": -0.79, "asymmetry": 0.51, "isotope": "69Ga", "quadrupole_coupling_size_MHz": 3.28, "highest_NQR_line_MHz": 1.71}}}, "ground_state": {"method": "r²SCAN", "program": "dft", "energy_above_hull_meV_per_atom": 25, "magnetic_order": "none"}, "notes_on_the_results": {"notes": ["By Löwdin's projections in the DFT code, Pt's d orbitals hold 8.90 electrons, and dxy + dx²−y² − (dxz + dyz)/2 − dz² is +0.05, with z along the axis of Vzz. These counts move charge from anions to cations, so they compare only between sites with like neighbours, and to about 0.03 electron. A positive imbalance makes Vzz more positive, but uneven p orbitals, which aren't counted, often outweigh it.", "The gradient at Pt is what is left of large parts that cancel.", "At Ga1 and Ga2, a coarser mesh of k-points may change the gradient by up to a quarter, or by 0.04 × 10²¹ V/m² where it is small.", "The remaining notes are on the crystal's structure and ground state.", "The crystal lies 25 meV per atom above another structure of this formula, one from the Materials Project in space group P2_1/m."]}, "run_times": {"this_property": ["r²SCAN single point with electric field gradients (12 atoms, 10×10×10 k-mesh): 34 s on 4 vCPUs (Intel Xeon).", "r²SCAN single point with electric field gradients on a coarser k-mesh as a check (12 atoms, 432 k-points): 57 s on 4 vCPUs (Intel Xeon).", "r²SCAN single point (12 atoms, 432 k-points): 16 s on 4 vCPUs (AMD EPYC).", "Together these used 7.1 vCPU-minutes."]}}